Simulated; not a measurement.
{"formula": "ZrCoRu2B", "space_group": "P4/mmm", "property": "barrier to an atom's migration", "of": {"atom": "Ru", "mechanism": "interstitial", "path": "the easiest that leads in all three directions"}, "method": {"name": "r²SCAN in a supercell, on paths from nudged elastic bands in the learned potential PET-OMat", "program": "The DFT code, with UPET 0.3.1 and ASE 3.30 for the paths", "known_error": ""}, "notes": ["The barrier is the least energy, above the lowest form of one isolated interstitial, at which the hops that were found join into one network in three directions. The energy to make the interstitial, its binding to other defects, and zero-point motion are left out.", "The supercell has 80 atoms and repeats every 11.3 Å, with the crystal's lattice held. The interstitial is neutral, since the crystal is a metal.", "The potential's own figures and the hops' lengths come from structures that the learned potential PET-OMat relaxed and DFT didn't. The potential was trained on PBE.", "Within one search, any second potential only recalculates the energies, with no atom moved, and its figures aren't given here.", "The search follows a limited number of forms and hops, and can miss a lower path.", "Fixed settings of the search for hops, unless a run says otherwise: BFGS relaxes the defect's forms to 0.015 eV/Å or for 150 steps, whichever comes first. Each hop is first relaxed halfway along, in up to 5 of the roomiest ways past the atoms in between. Only hops that may bear on a barrier, and a few more, get a band, by one of those ways. Another way gets one only if its middle lies below that band's top, so a lower way can be missed. A band starts with 5 to 9 images between its ends, and has springs of 1 eV/Å² and the improved tangent. FIRE moves it to 0.3 eV/Å or for 25 steps, and then, with its top image climbing and looser limits for the others, to 0.04 eV/Å or for 80 steps. A band that passes a resting place is split there. A top image that hasn't settled is then moved on its own, by BFGS. A hop is given up if its ends relax to other places, if over 0.12 eV/Å is left on its top image, or if an atom jumps over 2.2 Å between images. In a larger cell BFGS relaxes each form and saddle to 0.01 eV/Å or for 110 steps, with a saddle kept from moving along its unstable mode, or along its band if none is found. It counts as lost there if its fastest atom's distance to one of its 4 nearest neighbours changes by over 0.3 Å. Any band still running 120 minutes into the search is stopped, and so is any relaxation at 180 minutes.", "Fixed settings of the denser bands in PET-OMat: up to 12 hops that still have no saddle, and may decide the easiest path or the barrier that was asked for, get such bands from two starts, and keep the lower. Those have 7 to 35 images between their ends, whatever number the run has set, and springs of 5 eV/Å². FIRE moves them whole for up to 250 steps, and only then do their top images climb, by BFGS. They are given up 220 minutes into the search, and in this potential the search's other two limits on time are 180 minutes longer than usual.", "Fixed settings of DFT's correction of a hop: it takes up to 10 quasi-Newton steps, which start from the potential's force constants and move no atom over 0.2 Å. They end once the next is predicted to change the energy by under 0.02 eV, or 0.06 after the last that is allowed, and that change is added. A saddle whose first forces reach 0.15 eV/Å (rms) is also tested by a step off it, if any step is left.", "The remaining notes are on the crystal's structure and ground state.", "r²SCAN puts the magnetic metals Cr, Fe and Co too low in energy beside many of their compounds, so one that has been made can seem unstable, most of all where that element is among its competing phases.", "r²SCAN can give a metal moments that are too large, or that the real one lacks, and can choose the wrong order."], "caution": "Some of these results are doubtful; see the notes after them.", "structure": {"cell": {"a": 4.127, "c": 3.865}, "sites": [["Zr", "1a", 0, 0, 0], ["Co", "1c", 0.5, 0.5, 0], ["Ru", "2e", 0, 0.5, 0.5], ["B", "1d", 0.5, 0.5, 0.5]], "relaxed_in": "r²SCAN", "starting_structure": "a calculated one from the Alexandria database"}, "values": {"barrier_in_all_three_directions_eV": 1.04, "hops_calculated_in_DFT": [{"between": "form A and form A", "length_Å": 1.31, "direction": "along ⟨110⟩", "saddle_above_the_lowest_form_eV": 0.87}, {"between": "form A and form B", "atoms_move_by_Å": [1.39, 1.13], "saddle_above_the_lowest_form_eV": 1.04}], "energy_above_the_lowest_form_eV": {"form A": 0.0, "form B": 0.95}, "neighbours_of_the_atom_that_moves_farthest": {"at_the_limiting_saddle": "2 Ru at 2.28 to 2.63 Å, 2 B at 2.29 to 2.41 Å, 2 Zr at 2.37 to 2.56 Å and 2 Co at 2.38 to 2.46 Å", "nearest_other_atom_there": "Ru at 2.96 Å"}, "by_the_learned_potential_alone": {"barrier_in_all_three_directions_without_size_correction_eV": null, "energies_along_the_limiting_hop_without_size_correction_eV": [0.0, 0.06, 0.29, 0.57, 0.73, 0.65, 0.59], "limiting_hop_bows_by_Å": 0.3}}, "ground_state": {"method": "r²SCAN", "program": "dft", "energy_above_hull_meV_per_atom": 49, "magnetic_order": "antiferromagnetic"}, "notes_on_the_results": {"notes": ["As the potential relaxes it in this supercell, without DFT, the interstitial can rest in several forms. Form A is at (0.28, 0.50, 0.00), with 2 B at 2.15 Å, 1 Co at 2.19 Å and 2 Ru at 2.45 Å (1 atom of Co has moved 1.3 Å). Form B, which is 0.58 eV higher, is a pair of Ru atoms 2.27 Å apart, in place of one on a site of Ru.", "The barrier isn't corrected for the strain between the defect and its periodic copies, which is often worth 0.1 eV. The potential's correction, from a cell of 320 atoms (16.5 Å), wasn't applied, since the potential misses r²SCAN's energy for a form or saddle here by over 0.2 eV. With the larger cell's energies, the potential's own barrier would go from 0.73 to 0.60 eV. No elastic band was run there, and its forms and saddles were only relaxed again, so one of them may have turned into another.", "The supercell's net moment is 0.4 μB with the interstitial at rest, and 0.6 at the saddle. Each was started from one pattern of spins, and other states of the spins or orbitals, which weren't searched, could shift the barrier.", "On the potential's interstitial and saddle, r²SCAN found forces of 0.15 eV/Å (rms). Relaxing them in r²SCAN moved atoms by up to 0.21 Å. That took 1 step for the interstitial and 2 steps for the saddle.", "The easiest path takes 1.04 eV, by a calculation that rests partly on structures which only the potential relaxed.", "The potential's own barrier has no value, since the interstitial's forms shift against each other by 0.17 eV between supercells of 80 and 320 atoms. Taken as they stand, its energies give 0.73 eV in this supercell. PET-OMat takes no spins as input, and learned mostly from parallel ones."]}, "run_times": {"this_property": ["The learned potential PET-OMat, relaxations and nudged elastic bands for an interstitial's hops, then single points of the smaller cell in MACE-MPA-0 (81 atoms, at least 2 paths, minima and saddles relaxed again with 321 atoms): 2.0 min on 16 vCPUs (Intel Xeon).", "The learned potential PET-OMat, finite-difference Hessian to precondition DFT's steps, 4 runs (81 atoms): 43 to 47 s each on 4 vCPUs (Intel Xeon), summing to 3.0 min.", "r²SCAN single point, 9 runs (81 atoms, 75 k-points, spin-polarised): 3.8 to 15 min each on 16 vCPUs, summing to 68 min.", "Together these used 19 vCPU-hours."]}}